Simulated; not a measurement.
{"fragment": "CH3NC(CH3)NCH", "formula": "C4H7N2", "face": "Ni(111)", "about": "Part of a network of reactions for the thermal atomic layer deposition of Ni on itself. The slab was cut from the crystal at rev-vdW-DF2's lattice (a = 3.497 Å), and is 6.1 Å thick, with its lowest 50% of atoms held. It's a magnet in rev-vdW-DF2, with up to 0.7 μB on an atom, and the learned potentials that proposed its structures take no spin. In rev-vdW-DF2's tests of this slab with Cl, CO and an adatom, a finer k-mesh than the energies' moved an energy of adsorption by up to 0.01 eV (0.8%), a wider cell (where the site was the same) by 0.007 eV (0.4%), and more held layers by 0.01 eV (0.6%), where the percentages are of those energies' mean size. r²SCAN+rVV10 makes the clean slab a stronger magnet than rev-vdW-DF2 does (0.81 μB an atom against 0.65), and can stand apart on it: counted from CH₄ and H₂, it puts a C atom 0.48 eV higher, against at most 0.13 on the pure metals without spin.", "method": "Plane-wave PAW DFT. rev-vdW-DF2 made the structures and vibrations, from starts that learned potentials proposed, and r²SCAN+rVV10, optB88-vdW and RPBE are single points on those structures. optB88-vdW is close kin to rev-vdW-DF2, so their agreement shows little, and RPBE has no dispersion, so it binds large fragments too weakly. A star marks what is adsorbed. Each fragment is alone in its cell on a clean face, where a film that grows is crowded and rough. Energies are electronic, with no zero-point energy unless they say so. The slab is Ni64, with its lowest 32 atoms held, in a cell of 0.85 nm² by 25 Å, with a dipole correction. Its k-mesh is 2×2 shifted for structures and 3×3 shifted for energies, which are extrapolated from a Gaussian smearing of 0.2 eV. Each energy had a search for lower electronic states. rev-vdW-DF2's also tested for a magnet, and the other methods have spin only where it found one. Free molecules and solids were relaxed in rev-vdW-DF2 too, in cells and meshes of their own, and each method has one cutoff for them and the slab. Atoms count as bonded within 1.22 times the sum of their covalent radii plus 0.1 Å, and hollows of different stacking aren't told apart. Wavenumbers are with the slab held still, so by the reduced mass the stretch of a bond to one of its atoms is too low, by up to about half where that atom is much the lighter.", "search": "The learned potential PET-MAD relaxed 112 starts, which were made by docking it at random sites. It then tried 96 changes to the lowest. Another learned potential relaxed 144 more starts. DFT relaxed 5 of the proposed structures.", "known_errors": ["Against 9 binding energies of H, O and small molecules on Ru, Rh and Ir, derived from measurements, the mean absolute error was 0.33 eV (29% of the mean size) in rev-vdW-DF2, 0.49 (43%) in r²SCAN+rVV10, 0.33 (29%) in optB88-vdW and 0.29 (25%) in RPBE. In rev-vdW-DF2, all of them were too strong. RPBE's error is mostly that of NH₃ and two alkanes, which it binds too weakly or not at all. In rev-vdW-DF2, 7 differences between them of over 0.2 eV (0.61 on average) were 25% off, and 100% had the right sign. So rev-vdW-DF2 missed our pass mark (0.2 eV and 25%, with differences under 50% off and 85% right in sign). Trends between faces are barely tested. No measured case had a halogen, a precursor or a large ligand, or was on Mo or a compound.", "A random 75 early fragments were searched again, about three times as hard and from another seed. In rev-vdW-DF2 that found a state over 0.1 eV lower (3% of a mean formation energy) in 6 of them, by at most 0.8 eV. The larger ones among them had had about 50 to 65 starts on PET-MAD, where later ones have 112."], "first_starts_that_became_something_else_on_PET-MAD": {"CH3NC(CH3)NC* + H*": 2, "cyclo[C(CH3)N(CH3)CHN]*": 1}, "formation_energy_eV": {"reaction": "4 CH4(g) + 2 NH3(g) → CH3NC(CH3)NCH* + 7.5 H2(g)", "rev-vdW-DF2": 3.99, "r²SCAN+rVV10": 4.48, "optB88-vdW": 3.93, "RPBE": 6.19, "range": "2.26 eV, 49% of their mean size (0.55 eV without RPBE)", "signs": "agree"}, "in_rev-vdW-DF2": {"bonded": "C to 2 Ni; N to 2 Ni; N to 1 Ni", "bonds_to_the_slab_Å": {"C1–Ni(s)": [1.86, 2.02], "N3–Ni(s)": [1.95, 1.98], "N9–Ni(s)": [1.96]}, "own_bonds_Å": {"C1–N3": 1.37, "N3–C4": 1.4, "C4–C5": 1.49, "C4–N9": 1.3, "N9–C10": 1.45}, "bader_charge_e": -0.53, "bader_charges_e": {"C1": 0.16, "N3": -1.14, "C4": 0.99, "C5": 0.03, "N9": -1.11, "C10": 0.34}, "work_function_eV": {"clean": 5.33, "with_it": 3.61}, "d_band_centre_of_the_bonded_atoms_when_clean_eV": -1.46, "moment_of_the_cell_μB": {"clean": 41.45, "with_it": 40.21}, "largest_move_of_a_slab_atom_Å": 0.19, "wavenumbers_cm-1": "60 70 79 99 128 201 220 261 275 341 371 506 528 566 626 720 798 934 1003 1056 1081 1114 1162 1202 1275 1349 1380 1412 1419 1424 1442 1579 2915 2941 2966 2966 3000 3006 3060", "poses_and_their_eV_above_it_on_the_structures_mesh": [["C to 2 Ni; N to 2 Ni; N to 1 Ni", 0.0], ["C to 2 Ni; N to 1 Ni (×2)", 0.11], ["C to 2 Ni; N to 2 Ni (×2); C to 1 Ni", 0.27], ["C to 3 Ni; N to 2 Ni (×2); C to 1 Ni", 0.42]], "structure_Å": "C1 0.00 0.00 1.50; H2 0.56 0.33 2.39; N3 -0.67 -1.19 1.55; C4 -0.61 -2.16 2.55; C5 -0.45 -1.69 3.96; H6 -1.07 -0.80 4.13; H7 -0.72 -2.46 4.70; H8 0.60 -1.41 4.14; N9 -0.69 -3.38 2.11; C10 -0.70 -4.54 2.99; H11 0.26 -5.08 2.88; H12 -1.49 -5.23 2.65; H13 -0.86 -4.29 4.04; Ni(s) -0.65 0.96 0.05; Ni(s) 0.63 -1.27 0.05; Ni(s) -1.91 -1.26 0.05; Ni(s) -0.66 -3.52 0.16"}, "run_times": ["a search for a fragment's poses with the learned potential PET-MAD (77 atoms): 590 s on 16 vCPUs (AMD EPYC).", "relaxations with a learned potential, and not DFT (77 atoms): 35 s on one shared H100.", "rev-vdW-DF2 relaxation of a slab, 6 runs (64 to 77 atoms): 78 to 515 s each on 16 vCPUs (AMD EPYC, Intel Xeon).", "rev-vdW-DF2 single point on a slab, with a search for lower electronic states, 3 runs (64 to 77 atoms): 123 to 237 s each on 16 vCPUs (AMD EPYC).", "r²SCAN+rVV10 single point on a slab, with a search for lower electronic states, 2 runs (64 to 77 atoms): 812 to 859 s each on 16 vCPUs (AMD EPYC, Intel Xeon).", "optB88-vdW single point on a slab, with a search for lower electronic states, 2 runs (64 to 77 atoms): 404 to 463 s each on 16 vCPUs (Intel Xeon).", "RPBE single point on a slab, with a search for lower electronic states, 2 runs (64 to 77 atoms): 187 to 459 s each on 16 vCPUs (Intel Xeon).", "rev-vdW-DF2 force constants of an adsorbate by finite differences in the DFT code, 3 runs (77 atoms): 828 to 3,681 s each on 16 vCPUs (AMD EPYC, Intel Xeon)."]}